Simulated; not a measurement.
{"formula": "Sr3Mg2Au4Ga2", "space_group": "P-3m1", "property": "plasma frequency and Fermi velocity", "method": {"name": "r²SCAN", "program": "The DFT code and BoltzTraP2 26.3.1", "known_error": "In our tests on 28 metals, its plasma frequencies missed the measured ones by 13% in the median and were mostly too high, most of all in the magnets Fe and FeSn, at 1.7 and 2.6 times the measured."}, "notes": ["BoltzTraP2 interpolated the bands from 1554 irreducible k-points. The sums over the Fermi surface are at 300 K, without spin–orbit coupling. The plasma frequency is Drude's, unscreened. All electrons are taken to have one mean free path λ, which isn't calculated. Correlations that make electrons heavier are left out."], "values": {"plasma_frequency_eV": 4.37, "rms_fermi_velocity_1e5_m_per_s": 5.77, "resistivity_times_mean_free_path_1e-16_ohm_m2": 16.9, "lowest_plasma_frequency_eV": 3.54, "highest_plasma_frequency_eV": 4.73, "resistivity_times_mean_free_path_along_best_axis_1e-16_ohm_m2": 15.0, "resistivity_times_mean_free_path_along_worst_axis_1e-16_ohm_m2": 22.5}, "structure": {"cell": {"a": 4.524, "c": 15.881}, "sites": [["Sr", "1a", 0, 0, 0], ["Sr", "2c", 0, 0, 0.2671], ["Mg", "2d", "1/3", "2/3", 0.4396], ["Au", "2d", "1/3", "2/3", 0.1326], ["Au", "2d", "1/3", "2/3", 0.6115], ["Ga", "2d", "1/3", "2/3", 0.8653]], "relaxed_in": "r²SCAN", "starting_structure": "a calculated one from the Alexandria database"}, "ground_state": {"method": "r²SCAN", "program": "dft", "energy_above_hull_meV_per_atom": 61, "magnetic_order": "none"}, "notes_on_the_results": {"notes": ["The plasma frequency is 4.73 eV in the ab plane and 3.54 along c, with a root mean square of 4.37. On their own k-mesh, these sums have 0.56 states per eV and atom at the Fermi level.", "The resistivity times λ is 15.0 × 10⁻¹⁶ Ω m² in the ab plane and 22.5 along c, with a harmonic mean of 16.9."]}, "run_times": {"this_property": ["r²SCAN single point with band energies (11 atoms, 225 k-points, bands at 36 k-points): 19 s on 4 vCPUs (AMD EPYC).", "r²SCAN single point with band energies, 9 runs (11 atoms, 225 k-points): from 12 s (bands at 101 k-points) to 34 s (bands at 777 k-points) on 16 vCPUs, summing to 4.0 min.", "BoltzTraP2, band interpolation and Boltzmann transport, 5 runs (11 atoms, 7 bands): from 8 s (36 irreducible k-points) to 21 s (1,554 irreducible k-points) on 4 vCPUs (Intel Xeon), summing to 59 s.", "Together these used 70 vCPU-minutes."]}}